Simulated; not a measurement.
{"formula": "Sr2TeF2", "space_group": "I4/mmm", "property": "point defect", "of": {"defect": "S on F's site"}, "method": {"name": "HSE06 supercell at one k-point, with the atoms held where r²SCAN left them after a search in PBEsol, and corrected for its size", "program": "VASP 6.6.1, with our DFT code for the band gap and the permittivities, and pydefect 0.10.1 for the correction", "known_error": "Only two deep acceptors' levels were checked, which were 0.06 and 0.13 eV deeper than measured; it binds localised holes less deeply than our study in r²SCAN, by up to 2 eV in the widest gaps."}, "notes": ["Charges from +1 to −1 were calculated, in a supercell of 60 atoms whose images lie 11.8 Å apart. There, at one mean-value k-point, away from Γ, VASP relaxed eight defect structures with PBEsol, and then, with r²SCAN, the best at each charge that the defect held. A relaxation stops, often at its first step in the second functional, once it is predicted to gain under 4 meV more in the first or 8 meV in the second, and that gain is counted. One that runs out of steps may have up to 50 meV left. The size correction (after Kumagai and Oba) uses a static permittivity of 10.7 to 11.8 by axis.", "Only the nearest neighbours are listed, so longer bonds may be left out.", "The remaining notes are on the crystal's structure and ground state.", "The gap in r²SCAN is typically 20 to 30% too narrow, by our tests."], "caution": "Some of these results are doubtful; see the notes after them.", "values": {"host_band_gap_eV": 3.12, "stable_charges": [0, -1], "further_charges_may_be_stable": true, "transition_levels": [{"charges": "0/-1", "above_valence_band_eV": null, "below_conduction_band_eV": null}]}, "structure": {"cell": {"a": 4.161, "c": 13.18}, "sites": [["Sr", "4e", 0, 0, 0.3534], ["Te", "2a", 0, 0, 0], ["F", "4d", 0, 0.5, 0.25]], "relaxed_in": "r²SCAN", "starting_structure": "a calculated one, made by putting other elements into a structure from the Materials Project or the Crystallography Open Database and relaxing it with the learned potential PET-OMat"}, "ground_state": {"method": "r²SCAN", "program": "our DFT code", "energy_above_hull_meV_per_atom": 16, "magnetic_order": "none"}, "notes_on_the_results": {"notes": ["VASP then ran HSE06 on three of the defect's structures and on the perfect cell, with the atoms held. Those are the states that were stable in r²SCAN or might become so, and the hybrid hasn't tested any other charge. The valence-band top is the perfect cell's highest level, moved by r²SCAN's step from its k-point to the true top, and the gap of 3.1 eV is HSE06's by our DFT code. These values leave out spin–orbit coupling, which narrows the ground state's gap by 0.04 eV.", "As the Fermi level rises through the gap, the defect's charge goes from 0 to −1. (0/−1) isn't settled: at a charge of 0, the study in r²SCAN, with self-interaction taken out, traps its hole, and the hybrid binds it less than that study does, and by under 0.6 eV if at all, on a structure from that study. It isn't known whether the defect can turn positive.", "Counting from the valence-band top, the study from r²SCAN's energies, in the same gap, has (0/−1) at 0.51 eV. That study's energy at a charge of 0 isn't plain r²SCAN's, whose self-interaction tends to spread a carrier. The trapped hole's energy is taken from its orbital, as calculated in the same structure without that carrier.", "At a charge of −1, it has 4 Sr at 2.66 Å and 4 F at 3.11 Å, where F had 4 Sr at 2.49 Å and 4 F at 2.94 Å.", "With self-interaction taken out, the study in r²SCAN traps a hole 0.51 eV from the valence-band top, at a charge of 0. Methods can differ by half an eV or more on such a carrier, even on one structure.", "These further numbers aren't settled. A state at a charge of 0 isn't counted, since a carrier is bound less than in r²SCAN with its self-interaction taken out. If it is counted, then by HSE06's own states, at 0 and −1, (0/−1) lies 0.08 eV above the valence-band top. At a charge of 0 another structure lies 0.05 eV lower, but there a carrier has a wide orbital, which in so small a cell gains too much by exchange with itself.", "No starting structure put a second hole into the first one's distortion, so a state with two may lie lower than any here, which would deepen its level or add one.", "HSE06 often makes so wide a gap too narrow, by a few tenths of an eV or, in the widest, by over 2 eV, so levels may lie further from one edge or both than is given, and one just inside the true gap may be missed."]}, "run_times": {"this_property": ["Our DFT code, r²SCAN single point (5 atoms, 72 k-points): 5 s on 4 vCPUs (Intel Xeon).", "Our DFT code, HSE06 single point (5 atoms, 72 k-points): 7 s on 16 vCPUs (AMD EPYC).", "Our DFT code, r²SCAN single point with band energies (5 atoms, 147 k-points, bands at 4 k-points): 6 s on 4 vCPUs (Intel Xeon).", "Our DFT code, r²SCAN DFPT Γ-point phonons, permittivity and Born charges with their ground state (5 atoms, 72 k-points, 243-point k-mesh for the density and further k-points of its own for the field's response): 68 s on 4 vCPUs (Intel Xeon).", "pydefect, finite-size charge corrections, 11 runs: 2 to 4 s each on 4 vCPUs (AMD EPYC), summing to 27 s.", "Its runs, timed or not, include those on the perfect crystal, and the semilocal search for the defect's structures."]}}